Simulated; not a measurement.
{"formula": "Ba3In4Sn2", "space_group": "C2/m", "property": "optical response and colour of a metal", "method": {"name": "r²SCAN", "program": "dft", "known_error": "In our tests on 21 metals, its reflectance near 633 nm missed the measured one by 4 percentage points in the median, but by 19 to 28 in copper, TiN and AuAl₂, and in an earlier test by 38 in VN."}, "notes": ["The spectrum is that of independent particles, without local fields or spin–orbit coupling. The free electrons' damping isn't calculated, but taken as 0.1 eV. The transitions between bands are smeared by 0.1 eV, and their lifetimes, which would smooth peaks and dips, are left out.", "A reflectance is a flat surface's at normal incidence, and the colour is that of its mirror reflection in daylight. They and ε are means over polarisations. The film is free-standing and has that mean ε, and the sunlight is AM1.5G. The sphere is far smaller than the wavelength, and a value for a range is a mean over photon energy.", "The lowest plasmon is taken as the first energy at which ε₁ rises through zero with an ε₂ under 2, or under 5 if that zero is sharp. The strongest peak of energy loss can lie far higher. Over 8 eV ε₁ often grazes zero, so the plasmon can be many eV wide, and another zero could have counted. Its energy hasn't been tested against measurement."], "values": {"unscreened_plasma_energy_of_free_electrons_eV": 2.03, "least_unscreened_plasma_energy_over_polarisations_eV": 1.69, "polarisation_of_plasmon_and_onset": "in the direction in which the crystal conducts best", "lowest_plasmon_eV": 10.12, "interband_onset_eV": null, "reflectance_percent": {"450 nm": 46, "550 nm": 45, "633 nm": 47, "650 nm": 47}, "permittivity_at_633_nm": {"ε1": 3.8, "ε2": 19}, "interband_ε2": {"0.5 eV": 21, "0.75 eV": 16, "1 eV": 14, "1.25 eV": 18, "1.5 eV": 19, "2 eV": 19, "3 eV": 13, "5 eV": 5.8}, "colour_CIELAB": {"L*": 73, "a*": 1, "b*": 0, "C*": 1}, "sunlight_absorbed_by_an_opaque_piece_percent": 53, "daylight_through_a_10_nm_film_percent": 27, "width_of_hyperbolic_range_eV": 0.0, "absorption_of_a_small_sphere_in_water_um2_per_um3": {"400 to 700 nm": 14, "700 to 1350 nm": 5.5}, "mean_interband_ε2_from_800_to_2500_nm": 17}, "structure": {"cell": {"a": 13.343, "b": 4.886, "c": 9.902, "beta": 98.67}, "sites": [["Ba", "2a", 0, 0, 0], ["Ba", "4i", 0.3261, 0, 0.3394], ["In", "4i", 0.0247, 0, 0.3631], ["In", "4i", 0.2584, 0, 0.9307], ["Sn", "4i", 0.3823, 0, 0.7159]], "relaxed_in": "r²SCAN", "starting_structure": "a calculated one from the Alexandria database"}, "ground_state": {"method": "r²SCAN", "program": "dft", "energy_above_hull_meV_per_atom": 18, "magnetic_order": "none"}, "notes_on_the_results": {"notes": ["The free electrons' plasma energy is 2.03 eV (2.2 along b, 2.2 at 49° from c and 1.7 at 40° from a). The plasmon is given for light polarised in the direction in which the crystal conducts best. That polarisation's ε₁ first rises through zero at 0.36 eV, but with an ε₂ of 23 that is too damped to count as a plasmon. The lowest zero that is sharp, or has little loss, is the plasmon at 10.12 eV.", "Up to 8 eV, the mean ε₂ of the transitions between bands has a local peak of 20 at 1.8 eV. For light polarised in the direction in which the crystal conducts best, the ε₂ of the transitions between bands is already over 1 at 0.3 eV, the lowest energy that is looked at, so no onset is given. A clear window, in which it stays under 1 just above the plasmon, is looked for only where the plasmon lies under 5 eV.", "At 633 nm, by axis, ε is 3.2 + 15i at 7° from a, 3.8 + 29i along b and 4.5 + 14i nearly perpendicular to the ab plane. Depending on the polarisation, the reflectance runs from 31 to 58%, a contrast of 27 points.", "The absorption of a small sphere of it in water has no strong, clear peak between 0.5 and 5 eV, but rises to 95 μm² per μm³ by 5 eV. The sphere's plasmon needs ε₁ near −3.5 and a small ε₂.", "From 2.10 eV to 5.03 eV, ε₁ is negative for one polarisation and positive for another, and that is the widest of several such stretches. But to count as hyperbolic it has to be larger in size than ε₂ in both, and no such range is 0.05 eV wide. Within that stretch it comes nearest at 3.34 eV, where ε is −5.7 + 13i along b and 4.0 + 8.9i at 39° from a."]}, "run_times": {"this_property": ["r²SCAN single point with independent-particle optics (9 atoms, 200 k-points, 100-point k-mesh for the optics, 156 bands, k·p interpolation between the k-points): 2.2 min on 4 vCPUs (AMD EPYC)."]}}